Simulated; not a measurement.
{"formula": "ScTiCu4Sn2", "space_group": "P4/mmm", "property": "magnetic ground state among collinear orders", "method": {"name": "r²SCAN", "program": "dft", "known_error": "On metals with no moment on V to Ni or in an f shell in our tests, it told rightly whether a magnet has a net moment or is an antiferromagnet in 4 of 7, gave moments to 7 of 18 that have no magnetic order, and made weak magnets' moments several times too large. Its competing phases and elements may have used any of our builds. Put on one zero, their energies agreed within 0.13 meV per atom in nine of ten, but about one magnetic run in fifty ended in another state."}, "notes": ["The moments are spins alone, and a site's is that within a sphere whose radius is about 0.4 of its atom's shortest bond.", "The values with spin–orbit coupling rest on a further run, with no atom moved and the spins started along c. All the others leave it out."], "caution": "Some of these results are doubtful; see the notes after them.", "values": {"magnetic_order": "antiferromagnetic", "kind_of_order_is_decided_in_this_method": true, "net_moment_μB_per_formula_unit": 0.0, "site_moments_μB": {"Ti": [0.65, -0.65]}, "with_spin_orbit": {"sizes_of_spin_moments_μB": {"Ti": 0.64}}, "without_it_on_the_same_k_points": {"sizes_of_spin_moments_μB": {"Ti": 0.64}}, "list_of_orders": [{"order": "the ground state's order (spins opposed in all of the Ti–Ti pairs at 4.47 Å and none at 6.23 Å)", "energy_meV_per_magnetic_atom": -21}, {"order": "spins opposed in all of the Ti–Ti pairs at 4.47 Å and all at 6.23 Å", "energy_meV_per_magnetic_atom": -15.2}, {"order": "no moments", "energy_meV_per_magnetic_atom": 0}]}, "structure": {"cell": {"a": 4.46, "c": 6.285}, "sites": [["Sc", "1a", 0, 0, 0], ["Ti", "1d", 0.5, 0.5, 0.5], ["Cu", "4i", 0, 0.5, 0.2583], ["Sn", "1b", 0, 0, 0.5], ["Sn", "1c", 0.5, 0.5, 0]], "relaxed_in": "r²SCAN", "starting_structure": "a calculated one from the Open Quantum Materials Database"}, "ground_state": {"method": "r²SCAN", "program": "dft", "energy_above_hull_meV_per_atom": 117}, "notes_on_the_results": {"notes": ["By their coarse meshes of k-points, the list's energies can be several meV off.", "Spins are opposed in all of the Ti–Ti pairs at 4.46 Å and in none at 6.29 Å. The spins form alternating (110) layers, 3.2 Å apart. Only some starts reach its moments, and DFT often gives such a metal moments that the real one lacks, so this one's may not be real.", "This is the lowest state found from nine collinear starts. The list's distances and energies, per Ti, are from rougher runs with fewer k-points, on the structure relaxed from parallel spins. With the two compared states relaxed and with the full k-points, this state lies 14.9 meV per Ti below the state without moments."]}}